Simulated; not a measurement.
{"series": "Guests put into the same voids of amorphous W₆₄B₂₀N₁₆, in which only the guest changes", "guest": "Na", "host": "amorphous W₆₄B₂₀N₁₆", "what": "One extra Na atom, put in turn into each cell's roomiest void and the roomiest that lies 4.5 Å or more from that, and the lowest way that was found out of the place in which it comes to rest. That can be the site of a host atom, which it has pushed away. These are single hops, often uphill or with neighbours moving too, and not a path across the film.", "method": "Plane-wave PAW DFT in our DFT code, in neutral cells at the host's own lattice, with a Gaussian smearing of 0.1 eV and no vibrational terms. r²SCAN relaxed the atoms to about 0.025 eV/Å, and ran climbing-image elastic bands to 0.06, at the one k-point (¼, ¼, ¼) and without the program's default test that a top has only one unstable direction. Its energies are single points with a search for lower electronic states, on a shifted 2×2×2 mesh, with a smooth cutoff centred on 510 eV, and are extrapolated to no smearing. PBEsol and RPBE have the same structures, scaled to the host's volume in that functional, with no relaxation or search of their own, so a very low barrier can come out negative. They start from r²SCAN's state, or for a foreign guest from V to Ni afresh, with a moment on it.", "search": "The learned potential PET-MAD-S 1.6 let the guest fall, up to six times, to any lower state that it found within 2 Å or behind a barrier under 0.3 eV. It then pulled it in up to 16 directions until it rested in a well 2 Å or more away, and relaxed up to six of those paths. r²SCAN ran up to four of the lowest. From r²SCAN's start, another learned potential then made bands to up to 32 points around the guest, and r²SCAN ran up to three of the lowest. Where r²SCAN met a lower start, both searches proposed again from there, for up to six rounds in all. r²SCAN's lowest band from the last start that moves the guest 1.8 Å or more is given, with any that ends in a well preferred.", "definitions": "The solution energy is the cell's with the guest, less the host's and that of an atom of the guest's element. Where the host relaxed to a lower state once the guest was taken out, that state is the reference (host_settled_by_eV). The barrier is the path's top over its start, and the top over the element is the sum of those two. Any settling of the glass along the path counts in its top and end. Where the guest's resting place includes the chief moves of a still lower state, which the same cell reached once a guest was taken out in another run, that one is the reference (host_settled_in_another_run_by_eV). An element's reference is its crystal, relaxed in each functional: body-centred cubic Na. A rate is (kT/h) exp(−barrier/kT), with that prefactor assumed, for a guest that is already at the start. It ignores the hop back, and so is no rate of diffusion. Neighbours lie within 0.45 Å of the sum of the two covalent radii. Charges and volumes are Bader's, and are null where the program warned of unstable basins at or beside the guest, and for Be, whose charges proved erratic. Moments are Hirshfeld's, and in a host that is otherwise no magnet a small one on the cell alone may be an artefact. atoms_near lists those within 3.6 Å of the guest, by their x, y and z from it in Å. band is at the one k-point, and gives each image's distance of the guest from its start in Å, and its energy in eV. Of the other bands, an unfinished one was usually stopped as too high, so its top is no saddle, and one to no well ends under 0.05 eV below its top. band's_warnings are the program's own codes. estimated_change_at_a_relaxed_volume_eV comes from the pressures and the bulk modulus, and isn't included in any value.", "lab_check": "This missed its check. It rests on three loose measurements of Cu's activation energy, with a mark of 25% on average. The last probably includes the energy of solution, and our mean top over the element is 58% under it. We found no value that we could use for amorphous Ta–N, Ta–Si–N, Ti–Si–N, W–N or a carbide. In 32 scored cases in metallic glasses the same barrier was on average 53% off, and too low in all. So these single hops' barriers and rates shouldn't be taken for those of long-range diffusion. No solution energy was checked.", "known_errors": "Sites differ, so in nitrides and carbides a case's mean solution energy has a standard error of about 0.24 eV (34% of its typical size), and its mean barrier one of 0.23 eV (18%). In other hosts those are 0.16 eV (26%) and 0.18 eV (16%). A missed path leaves a barrier too high, and a missed site leaves a solution energy too high and usually its barrier too low. A settling of the glass that no run exposed counts as binding, and leaves a solution energy too low. The later rounds of the search lowered the first round's top by over 0.1 eV in 161 of 791 voids. In 5% of hops the motion across the top is chiefly the host's, so the barrier of the guest's own step may differ. In 15 cases, a search twice as hard from another seed moved 90 solution energies by a mean of 0.24 eV (31% of their mean size): 22 down and 14 up by over 0.1 eV, and at worst by 2.0. It moved 88 barriers by a mean of 0.29 eV (22% of their mean size): 22 down and 24 up by over 0.1 eV, and at worst by 2.5. It moved those 15 cases' mean barriers by a mean of 0.16 eV (12% of their mean size). Going from the one k-point to the mesh moved 1309 barriers of voids and vacancies by a mean of 0.05 eV (5% of their mean size), and a 3×3×3 mesh then moved 16 voids' barriers by a mean of 0.02 eV (1% of their mean size). VASP's r²SCAN, on the same structures, differed from 23 barriers by a mean of 0.005 eV (0.5% of their mean size). The test of a top's order left 13 voids' barriers unchanged, 12 of them in metallic glasses. Three more, in trial cells of nitrides, gave no comparison, as the repeat found a lower start. No larger cell was tried.", "the_host": {"cells": "3 periodic cells with no surface, chosen from four or five for a low energy and no strong Bragg peak, though so small a cell can be partly ordered or demixed. Learned potentials quenched them from the melt (NEP89, under 1 GPa, at about 10 and 200 K/ps; PET-MAD-S 1.6 at about 400 K/ps), with springs to keep hot anions from pairing. The learned PET-MAD-S 1.6 annealed each briefly and kept whichever of 630 or more local disturbances, swaps of unlike atoms among them, lowered it, and r²SCAN relaxed it to about zero stress. Such a glass can still settle further, and a deposited film can be more porous, less pure or crystalline.", "atoms_in_a_cell": {"B": 22, "N": 18, "W": 70}, "in_r²SCAN_without_spin": {"density_g_cm3": 16.06, "one_cell's_rough_bulk_modulus_GPa": 290, "states_at_the_Fermi_level_per_eV_and_atom": 0.43, "mean_Bader_charges_e": {"B": -0.95, "N": -1.54, "W": 0.7}}}, "over_the_voids": {"solution_energy_eV": {"count": 6, "mean": {"PBEsol": 2.67, "RPBE": 2.79}, "r²SCAN's_range": [1.32], "r²SCAN's_standard_error": 0.42, "methods'_agreement_beyond_0.05_eV": {"on_each_member's_sign": {"agree": 6, "disagree": 0}, "on_each_pair's_order": {"agree": 13, "disagree": 0, "too_close_to_tell": 2}}}, "barrier_eV": {"count": 6, "mean": {"r²SCAN": 1.54, "PBEsol": 1.59, "RPBE": 1.51}, "r²SCAN's_range": [2.49], "r²SCAN's_standard_error": 0.25, "methods'_agreement_beyond_0.05_eV": {"on_each_member's_sign": {"agree": 6, "disagree": 0}, "on_each_pair's_order": {"agree": 15, "disagree": 0}}}, "top_over_the_element_eV": {"count": 6, "mean": {"r²SCAN": 4.09, "PBEsol": 4.27, "RPBE": 4.3}, "r²SCAN's_standard_error": 0.35, "methods'_agreement_beyond_0.05_eV": {"on_each_member's_sign": {"agree": 6, "disagree": 0}, "on_each_pair's_order": {"agree": 15, "disagree": 0}}}}, "voids": [{"cell": 1, "end_over_start_eV": {"PBEsol": 0.05, "RPBE": -0.16}, "log10_of_the_hop's_rate_per_s": {"100 °C": {"r²SCAN": -1.9, "PBEsol": -1.9, "RPBE": -2.0, "spread": 0.1}, "400 °C": {"r²SCAN": 4.9, "PBEsol": 4.9, "RPBE": 4.9, "spread": 0.0}}, "host_settled_by_eV": {"r²SCAN": 0.08}, "in_r²SCAN": {"start's_distance_from_the_void_Å": 0.1, "at_the_start": {"neighbours": {"N": {"count": 3, "shortest_Å": 2.07, "mean_Å": 2.27}, "W": {"count": 10, "shortest_Å": 2.54, "mean_Å": 2.89}}, "charge_e": 0.74, "volume_Å³": 5.8, "moment_μB": 0.0}, "host_atoms_displaced_over_1_Å_at_the_start": {}, "rise_in_the_cell's_pressure_on_insertion_GPa": 2.6, "estimated_change_at_a_relaxed_volume_eV": {"solution_energy": -0.11, "barrier": -0.01}, "at_the_top": {"neighbours": {"N": {"count": 3, "shortest_Å": 2.09, "mean_Å": 2.27}, "W": {"count": 11, "shortest_Å": 2.48, "mean_Å": 2.94}}, "charge_e": 0.74, "volume_Å³": 5.8, "moment_μB": 0.0}, "moving_most_across_the_top": "W, 3.1 Å from the guest", "at_the_end": {"neighbours": {"B": {"count": 1, "shortest_Å": 2.37, "mean_Å": 2.37}, "N": {"count": 3, "shortest_Å": 2.12, "mean_Å": 2.35}, "W": {"count": 11, "shortest_Å": 2.59, "mean_Å": 3.04}}, "charge_e": 0.76, "volume_Å³": 6.2, "moment_μB": 0.0}, "jump_Å": 3.03, "neighbours_left_behind": 7, "other_atoms_that_moved_over_1_Å": ["W 2.3"], "band": [[0.0, 0.0], [0.1, 0.43], [0.1, 0.57], [0.1, 0.58], [0.2, 1.12], [0.2, 0.81], [0.4, 0.81], [1.0, 0.91], [2.2, 0.39], [2.9, -0.13], [3.0, -0.05]], "band's_warnings": ["neb_end_point"], "other_bands'_tops_eV": ["2.00 (unfinished)", "2.54 (unfinished)", "3.64 (unfinished)", "2.66 (unfinished)", "2.66 (unfinished)"], "moved_with_spin": false, "rise_in_the_cell's_pressure_from_start_to_top_GPa": 0.14}}, {"cell": 1, "log10_of_the_hop's_rate_per_s": {"100 °C": {"r²SCAN": 3.5, "PBEsol": 1.7, "RPBE": 2.0, "spread": 1.8}, "400 °C": {"r²SCAN": 8.0, "PBEsol": 6.9, "RPBE": 7.1, "spread": 1.1}}, "in_r²SCAN": {"start's_distance_from_the_void_Å": 0.4, "at_the_start": {"neighbours": {"B": {"count": 1, "shortest_Å": 2.23, "mean_Å": 2.23}, "N": {"count": 3, "shortest_Å": 2.02, "mean_Å": 2.07}, "W": {"count": 10, "shortest_Å": 2.53, "mean_Å": 2.95}}, "charge_e": 0.77, "volume_Å³": 5.5, "moment_μB": 0.0}, "host_atoms_displaced_over_1_Å_at_the_start": {}, "rise_in_the_cell's_pressure_on_insertion_GPa": 3.58, "estimated_change_at_a_relaxed_volume_eV": {"solution_energy": -0.2, "barrier": 0.0}, "at_the_top": {"neighbours": {"B": {"count": 1, "shortest_Å": 2.7, "mean_Å": 2.7}, "N": {"count": 3, "shortest_Å": 1.96, "mean_Å": 2.09}, "W": {"count": 11, "shortest_Å": 2.44, "mean_Å": 3.09}}, "charge_e": 0.76, "volume_Å³": 5.8, "moment_μB": 0.0}, "moving_most_across_the_top": "the guest", "at_the_end": {"neighbours": {"B": {"count": 1, "shortest_Å": 2.45, "mean_Å": 2.45}, "N": {"count": 2, "shortest_Å": 2.05, "mean_Å": 2.05}, "W": {"count": 10, "shortest_Å": 2.48, "mean_Å": 2.91}}, "charge_e": 0.74, "volume_Å³": 5.6, "moment_μB": 0.0}, "jump_Å": 2.35, "neighbours_left_behind": 9, "other_atoms_that_moved_over_1_Å": [], "band": [[0.0, 0.0], [0.1, 0.3], [0.5, 0.31], [1.3, 0.75], [2.0, 0.24], [2.3, -0.08], [2.4, -0.15]], "other_bands'_tops_eV": ["1.02", "2.51 (unfinished)", "2.56 (unfinished)"], "moved_with_spin": false, "rise_in_the_cell's_pressure_from_start_to_top_GPa": -0.03}}, {"cell": 2, "solution_energy_eV": {"r²SCAN": 1.32, "PBEsol": 1.56, "RPBE": 1.54}, "barrier_eV": {"r²SCAN": 2.49, "PBEsol": 2.51, "RPBE": 2.51}, "top_over_the_element_eV": {"r²SCAN": 3.8, "PBEsol": 4.06, "RPBE": 4.04}, "end_over_start_eV": {"r²SCAN": 1.5, "PBEsol": 1.54, "RPBE": 1.62}, "log10_of_the_hop's_rate_per_s": {"100 °C": {"r²SCAN": -20.7, "PBEsol": -20.9, "RPBE": -21.0, "spread": 0.3}, "400 °C": {"r²SCAN": -5.5, "PBEsol": -5.6, "RPBE": -5.6, "spread": 0.1}}, "host_settled_in_another_run_by_eV": {"r²SCAN": 0.15}, "in_r²SCAN": {"start's_distance_from_the_void_Å": 1.3, "at_the_start": {"neighbours": {"B": {"count": 1, "shortest_Å": 2.65, "mean_Å": 2.65}, "N": {"count": 2, "shortest_Å": 2.33, "mean_Å": 2.43}, "W": {"count": 11, "shortest_Å": 2.91, "mean_Å": 3.23}}, "charge_e": 0.81, "volume_Å³": 7.7, "moment_μB": 0.0}, "host_atoms_displaced_over_1_Å_at_the_start": {"B": 1, "N": 1, "W": 1}, "rise_in_the_cell's_pressure_on_insertion_GPa": 4.54, "estimated_change_at_a_relaxed_volume_eV": {"solution_energy": -0.28, "barrier": 0.1}, "at_the_top": {"neighbours": {"B": {"count": 1, "shortest_Å": 2.66, "mean_Å": 2.66}, "N": {"count": 3, "shortest_Å": 2.32, "mean_Å": 2.53}, "W": {"count": 10, "shortest_Å": 2.54, "mean_Å": 3.11}}, "charge_e": 0.75, "volume_Å³": 7.1, "moment_μB": 0.0}, "moving_most_across_the_top": "the guest", "at_the_end": {"neighbours": {"B": {"count": 2, "shortest_Å": 2.52, "mean_Å": 2.54}, "N": {"count": 2, "shortest_Å": 2.24, "mean_Å": 2.35}, "W": {"count": 11, "shortest_Å": 2.66, "mean_Å": 3.01}}, "charge_e": 0.76, "volume_Å³": 6.3, "moment_μB": 0.0}, "jump_Å": 2.41, "neighbours_left_behind": 7, "other_atoms_that_moved_over_1_Å": ["W 3.7", "B 1.5", "W 1.2"], "band": [[0.0, 0.0], [0.5, 0.99], [1.1, 1.0], [1.4, 0.85], [1.3, 2.2], [1.4, 2.39], [1.5, 1.87], [1.6, 1.64], [1.8, 1.29], [2.0, 1.61], [2.4, 1.46]], "band's_warnings": ["neb_end_point"], "other_bands'_tops_eV": ["2.71", "4.59 (unfinished)", "5.35 (unfinished)"], "moved_with_spin": false, "rise_in_the_cell's_pressure_from_start_to_top_GPa": -0.82}}, {"cell": 2, "end_over_start_eV": {"r²SCAN": 0.29, "PBEsol": 0.29, "RPBE": 0.22}, "log10_of_the_hop's_rate_per_s": {"100 °C": {"r²SCAN": -10.0, "PBEsol": -10.4, "RPBE": -7.6, "spread": 2.8}, "400 °C": {"r²SCAN": 0.4, "PBEsol": 0.2, "RPBE": 1.8, "spread": 1.6}}, "in_r²SCAN": {"start's_distance_from_the_void_Å": 1.1, "at_the_start": {"neighbours": {"B": {"count": 2, "shortest_Å": 2.55, "mean_Å": 2.65}, "N": {"count": 1, "shortest_Å": 2.22, "mean_Å": 2.22}, "W": {"count": 12, "shortest_Å": 2.57, "mean_Å": 2.99}}, "charge_e": 0.73, "volume_Å³": 6.1, "moment_μB": 0.0}, "host_atoms_displaced_over_1_Å_at_the_start": {"B": 1}, "rise_in_the_cell's_pressure_on_insertion_GPa": 2.68, "estimated_change_at_a_relaxed_volume_eV": {"solution_energy": -0.12, "barrier": -0.24}, "at_the_top": {"neighbours": {"B": {"count": 1, "shortest_Å": 2.42, "mean_Å": 2.42}, "N": {"count": 1, "shortest_Å": 2.73, "mean_Å": 2.73}, "W": {"count": 7, "shortest_Å": 2.43, "mean_Å": 2.76}}, "charge_e": 0.69, "volume_Å³": 6.9, "moment_μB": 0.0}, "moving_most_across_the_top": "the guest", "at_the_end": {"neighbours": {"B": {"count": 2, "shortest_Å": 2.4, "mean_Å": 2.46}, "N": {"count": 2, "shortest_Å": 2.21, "mean_Å": 2.46}, "W": {"count": 10, "shortest_Å": 2.5, "mean_Å": 2.98}}, "charge_e": 0.73, "volume_Å³": 6.4, "moment_μB": 0.0}, "jump_Å": 3.28, "neighbours_left_behind": 9, "other_atoms_that_moved_over_1_Å": ["W 1.7", "W 1.1"], "band": [[0.0, 0.0], [0.1, 0.58], [0.2, 0.62], [0.1, 0.57], [0.2, 0.59], [0.2, 0.64], [0.4, 0.71], [1.5, 1.78], [2.7, 0.51], [3.3, 0.01], [3.3, 0.33]], "band's_warnings": ["neb_end_point"], "other_bands'_tops_eV": ["2.74 (unfinished)", "4.50 (unfinished)", "4.68 (unfinished)"], "moved_with_spin": false, "rise_in_the_cell's_pressure_from_start_to_top_GPa": 2.06}}, {"cell": 3, "barrier_eV": {"PBEsol": 1.87, "RPBE": 1.93}, "end_over_start_eV": {"PBEsol": 1.22, "RPBE": 1.2}, "log10_of_the_hop's_rate_per_s": {"100 °C": {"r²SCAN": -11.8, "PBEsol": -12.3, "RPBE": -13.2, "spread": 1.4}, "400 °C": {"r²SCAN": -0.6, "PBEsol": -0.8, "RPBE": -1.3, "spread": 0.7}}, "in_r²SCAN": {"start's_distance_from_the_void_Å": 0.2, "at_the_start": {"neighbours": {"B": {"count": 2, "shortest_Å": 2.45, "mean_Å": 2.58}, "N": {"count": 4, "shortest_Å": 2.1, "mean_Å": 2.19}, "W": {"count": 10, "shortest_Å": 2.69, "mean_Å": 2.96}}, "charge_e": 0.79, "volume_Å³": 5.8, "moment_μB": 0.0}, "host_atoms_displaced_over_1_Å_at_the_start": {}, "rise_in_the_cell's_pressure_on_insertion_GPa": 2.55, "estimated_change_at_a_relaxed_volume_eV": {"solution_energy": -0.09, "barrier": 0.06}, "at_the_top": {"neighbours": {"N": {"count": 5, "shortest_Å": 2.08, "mean_Å": 2.34}, "W": {"count": 9, "shortest_Å": 2.54, "mean_Å": 2.96}}, "charge_e": 0.78, "volume_Å³": 6.0, "moment_μB": 0.0}, "moving_most_across_the_top": "W, 2.9 Å from the guest", "at_the_end": {"neighbours": {"B": {"count": 1, "shortest_Å": 2.88, "mean_Å": 2.88}, "N": {"count": 4, "shortest_Å": 2.11, "mean_Å": 2.26}, "W": {"count": 10, "shortest_Å": 2.54, "mean_Å": 3.06}}, "charge_e": 0.78, "volume_Å³": 6.2, "moment_μB": 0.0}, "jump_Å": 2.16, "neighbours_left_behind": 8, "other_atoms_that_moved_over_1_Å": ["W 1.4", "B 1.1", "B 1.0"], "band": [[0.0, 0.0], [0.1, 0.22], [0.3, 0.22], [0.2, 0.25], [0.2, 0.55], [0.8, 1.13], [1.7, 1.73], [2.0, 1.88], [2.1, 1.61], [2.2, 1.22]], "other_bands'_tops_eV": ["2.70 (unfinished)", "2.80 (unfinished)", "4.68 (unfinished)", "5.26 (unfinished)"], "moved_with_spin": false, "rise_in_the_cell's_pressure_from_start_to_top_GPa": -1.07}}, {"cell": 3, "log10_of_the_hop's_rate_per_s": {"100 °C": {"r²SCAN": -6.7, "PBEsol": -8.0, "RPBE": -3.3, "spread": 4.7}, "400 °C": {"r²SCAN": 2.3, "PBEsol": 1.6, "RPBE": 4.2, "spread": 2.6}}, "in_r²SCAN": {"start's_distance_from_the_void_Å": 0.3, "at_the_start": {"neighbours": {"B": {"count": 2, "shortest_Å": 2.33, "mean_Å": 2.54}, "N": {"count": 3, "shortest_Å": 1.97, "mean_Å": 2.04}, "W": {"count": 9, "shortest_Å": 2.55, "mean_Å": 2.84}}, "charge_e": 0.76, "volume_Å³": 5.3, "moment_μB": 0.0}, "host_atoms_displaced_over_1_Å_at_the_start": {}, "rise_in_the_cell's_pressure_on_insertion_GPa": 2.5, "estimated_change_at_a_relaxed_volume_eV": {"solution_energy": -0.09, "barrier": -0.15}, "at_the_top": {"neighbours": {"B": {"count": 1, "shortest_Å": 2.63, "mean_Å": 2.63}, "N": {"count": 2, "shortest_Å": 2.2, "mean_Å": 2.41}, "W": {"count": 10, "shortest_Å": 2.32, "mean_Å": 3.0}}, "charge_e": 0.73, "volume_Å³": 6.5, "moment_μB": 0.0, "cell's_moment_μB": 0.4}, "moving_most_across_the_top": "the guest", "at_the_end": {"neighbours": {"B": {"count": 1, "shortest_Å": 2.27, "mean_Å": 2.27}, "N": {"count": 4, "shortest_Å": 2.07, "mean_Å": 2.13}, "W": {"count": 10, "shortest_Å": 2.61, "mean_Å": 2.94}}, "charge_e": 0.79, "volume_Å³": 5.5, "moment_μB": 0.0}, "jump_Å": 6.18, "neighbours_left_behind": 14, "other_atoms_that_moved_over_1_Å": [], "band": [[0.0, 0.0], [0.1, 1.05], [0.1, 0.42], [1.2, 1.32], [2.6, 1.32], [3.4, 1.54], [4.4, 0.8], [5.8, -0.58], [6.1, -0.31], [6.1, -1.04], [6.2, -1.44]], "other_bands'_tops_eV": ["1.58", "1.78", "2.29 (unfinished)", "2.36 (unfinished)"], "moved_with_spin": false, "rise_in_the_cell's_pressure_from_start_to_top_GPa": 1.55}}], "run_times": ["a search for paths on the learned potential PET-MAD-S 1.6 (111 atoms): 3,808 s on 16 vCPUs (AMD EPYC).", "r²SCAN relaxations and elastic bands in our DFT code, for a guest in a void, 14 runs (111 atoms): 27 to 121 s each on one H100.", "searches for saddles and their ends with a learned potential, and not DFT, 7 runs (111 atoms): 43 to 150 s each on one shared H100.", "a search for paths on the learned potential PET-MAD-S 1.6 (111 atoms): 1,435 s on 4 vCPUs (AMD EPYC).", "searches for lower electronic states, and single points in r²SCAN, PBEsol and RPBE, in our DFT code, 7 runs (110 to 111 atoms): 29 to 118 s each on one H100.", "r²SCAN relaxation of an element's crystal in our DFT code (1 atoms): 8 s on 8 vCPUs (AMD EPYC).", "PBEsol relaxation of an element's crystal in our DFT code (1 atoms): 6 s on 8 vCPUs (AMD EPYC).", "RPBE relaxation of an element's crystal in our DFT code (1 atoms): 7 s on 8 vCPUs (AMD EPYC).", "searches for lower electronic states, and single points in r²SCAN, PBEsol and RPBE, in our DFT code, 3 runs (110 atoms): 34 to 39 s each on one H200."]}